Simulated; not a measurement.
{"material": "amorphous HfSiO₄", "defect": "Cr in place of Hf", "method": "These results are calculated by density functional theory, in the hybrid HSE06 unless a key names another functional. The film is modelled by 6 periodic cells, with no surface, which were chosen from 8 for a low energy, a wide gap and few dangling bonds. First the learned potential PET-MAD-S 1.6 quenched them from the melt at about 70 K/ps, with springs to keep hot anions from pairing. r²SCAN then aged each by keeping whichever of over 100 local disturbances lowered it, and r²SCAN+rVV10 relaxed it to zero stress. Plain r²SCAN then relaxed its atoms once more. Each site is a random Hf atom of a cell. The film only relaxes about the defect, and isn't melted or annealed with it, so an impurity that was there during growth may be bonded otherwise. Our plane-wave PAW DFT code relaxed each charge at fixed volume and spin, first in r²SCAN (500 eV) from distorted starts and from the neighbouring charges' structures, and then in HSE06 (450 eV) from the best of those, and at some sites also from the bond that two holes make in the cell with nothing added, at Γ. Spin–orbit coupling and zero-point motion are left out. Charged cells have Kumagai and Oba's correction, and vertical levels that of Gake et al., both in our own code, with the film's dielectric constants from perturbation theory in r²SCAN, at Γ in one to three of its cells. A carrier that is trapped away from the defect gets a point charge of its own, even in a neutral cell. Where such a neutral has one pair and no spin, the defect's point charge is shifted by the dipole of the ions' moves. With a distant carrier the correction is rough, and can be off by more than the error stated below.", "known_error": "In our tests, mostly on vacancies, H and main-group guests in oxides and nitrides, a site's thermodynamic level in HSE06 moved by 0.05 eV in VASP at the same structures (root mean square), by 0.2 in a cell four times as large, and by 0.2 with 60% more starts, which moved a mean of six sites by 0.1. Most hardly moved, and a few by 1 eV or more. Those starts moved HSE06's vertical levels by 0.4 eV, and formation energies in both HSE06 and r²SCAN by 0.2, apart from two sites in Si₃N₄. Where we compared them, HSE06's gaps of such cells lay from about 1.5 eV under measured ones (SiO₂ and AlN) to about 1 over (Nb₂O₅), so whether a level near an edge is in a real film's gap isn't settled.", "check_against_measurements": "In HSE06, eleven vertical levels in amorphous oxides were 0.9 eV from measured absorption, photoemission and detrapping energies (root mean square), which misses our bar of 0.6, though an absorption also has the attraction that these leave out. The error in a change was 1.2 eV, against 2.1 for predicting none. HSE06's thermodynamic levels in two silicate glasses failed against redox potentials in melts: under 80% of pairs were in order, and changes were worse than predicting none. A melt compensates each charge and these cells don't, and the errors follow the defect's charge, by about 1 eV for each unit.", "definitions": "A level is the Fermi level at which two relaxed charges are equal in energy, whatever barrier lies between them. A vertical level keeps the atoms of its first charge, and has no attraction between electron and hole. Each method's edges are its own highest filled and lowest empty levels of the same cell with nothing added. They can be tail states, and they and the film's own traps can lie on the miscoordinated atoms that a fast quench leaves. U is the level at which a charge gains an electron less that at which it loses one. It is given only at sites where every carrier is on or beside the defect, and the spin on the Cr changes in both steps with no bond between anions made or broken, so its mean needn't be the difference of the mean levels. A carrier counts as spread if under about half of it lies in a sphere of 15 atoms' volume. So small a cell can't hold a shallow, hydrogen-like state. A state with no unpaired electron is spin-restricted. Some vertical levels' final states were also tried with two unpaired electrons, of parallel or opposed spins, and the lowest that is on or beside the defect counts. Each method has its own state of each charge, which is the lowest that it found before any correction, except that one with a spread carrier has to be 0.7 eV lower to count, and one with a carrier trapped elsewhere 0.5 eV. Charges that weren't tried can be lower, as the film itself can trap further carriers. A bond is any contact within 0.45 Å of the covalent radii's sum that no third atom bridges at over 80°. But two cations, or two anions, that have two N or O neighbours in common count as bonded only if they share a filled orbital near the gap. Formation energies have the Fermi level at the method's own valence edge, and exchange atoms with bcc Cr and hcp Hf. They leave out what the glass itself gained, where undoing the defect shows a gain. If the Cr held all the change, its formal valence would be the charge plus 4. An atom's spin or share is that in its Voronoi cell. Where a state lists contacts between the film's cations, two that have an N or O neighbour in common appear only if they share a filled orbital near the gap. A real bond can be missing from that list.", "charges_tried": ["+2", "+1", "0", "−1", "−2"], "site": "6 of 6", "place_angstrom": [8.44, 10.36, 5.98], "bonds_of_the_Hf_that_was_there_in_r2scan": "O at 1.98, O at 1.99, O at 2.04, O at 2.06, O at 2.16, O at 2.70 Å", "the_host_cells_atoms_by_number_of_bonds_in_r2scan": {"Hf": {"5": 3, "6": 12, "7": 3}, "O": {"2": 36, "3": 36}, "Si": {"4": 18}}, "structure_before_relaxing_made_from_the_r2scan_host": {"lattice_angstrom": [[11.503, -0.005, 0.246], [-0.005, 11.708, -0.087], [0.246, -0.087, 11.244]], "positions_angstrom": {"Hf1": [4.73, 9.12, 5.4], "Hf2": [11.22, 11.03, 1.56], "Hf3": [3.26, 10.63, 8.06], "Hf4": [6.1, 2.56, 10.02], "Hf5": [11.15, 4.14, 5.41], "Hf6": [0.31, 0.24, 9.45], "Hf7": [7.0, 9.18, 3.42], "Hf8": [7.96, 3.81, 1.02], "Hf9": [5.01, 0.48, 4.88], "Hf10": [10.75, 2.57, 1.66], "Hf11": [3.76, 6.9, 3.51], "Hf12": [0.2, 5.58, 2.58], "Hf13": [6.19, 4.19, 4.73], "Hf14": [1.15, 3.53, 7.86], "Hf15": [9.31, 4.44, 9.1], "Hf16": [8.78, 1.14, 3.91], "Hf17": [2.84, 3.65, 4.81], "O18": [5.08, 11.12, 8.54], "O19": [7.39, 2.62, 5.31], "O20": [8.07, 10.08, 10.47], "O21": [9.92, 3.2, 11.4], "O22": [4.56, 1.51, 2.3], "O23": [4.51, 2.45, 4.93], "O24": [8.38, 10.76, 4.04], "O25": [1.13, 10.72, 4.95], "O26": [1.14, 11.14, 7.56], "O27": [5.47, 7.88, 3.83], "O28": [8.85, 7.53, 6.06], "O29": [4.18, 7.17, 1.52], "O30": [2.45, 2.82, 10.64], "O31": [10.13, 10.99, 9.15], "O32": [10.37, 10.15, 6.42], "O33": [10.85, 6.95, 7.58], "O34": [1.98, 6.53, 2.33], "O35": [0.61, 4.25, 0.92], "O36": [5.68, 4.45, 6.58], "O37": [0.27, 2.0, 8.65], "O38": [9.81, 2.66, 5.28], "O39": [4.0, 8.75, 7.37], "O40": [4.64, 1.43, 10.72], "O41": [2.02, 6.72, 7.61], "O42": [6.63, 2.12, 0.71], "O43": [2.31, 2.56, 3.18], "O44": [0.53, 8.11, 9.31], "O45": [8.84, 2.58, 2.45], "O46": [6.76, 9.24, 5.72], "O47": [8.51, 5.93, 8.13], "O48": [2.34, 0.88, 1.07], "O49": [6.34, 3.58, 2.67], "O50": [1.36, 5.11, 4.4], "O51": [9.48, 10.23, 1.32], "O52": [10.56, 0.79, 2.93], "O53": [6.78, 1.02, 3.3], "O54": [6.97, 9.44, 1.51], "O55": [10.72, 6.71, 1.57], "O56": [3.85, 10.98, 6.02], "O57": [3.78, 7.14, 5.62], "O58": [7.65, 5.52, 4.67], "O59": [10.01, 5.72, 10.44], "O60": [7.64, 3.94, 10.27], "O61": [2.98, 5.41, 11.24], "O62": [4.44, 6.16, 8.07], "O63": [8.8, 0.68, 6.1], "O64": [1.87, 8.01, 0.22], "O65": [6.29, 0.24, 6.39], "O66": [1.07, 8.8, 6.71], "O67": [2.98, 0.01, 3.55], "O68": [2.47, 0.39, 9.62], "O69": [3.12, 4.03, 7.05], "O70": [11.27, 0.98, 0.4], "O71": [0.74, 10.19, 10.8], "O72": [3.01, 9.03, 3.99], "O73": [6.84, 1.36, 8.74], "O74": [4.89, 3.74, 9.03], "O75": [7.73, 10.74, 7.99], "O76": [4.26, 5.01, 4.05], "O77": [1.16, 2.95, 5.82], "O78": [8.34, 5.67, 1.42], "O79": [8.46, 7.83, 3.58], "O80": [10.28, 5.95, 4.47], "O81": [1.17, 4.69, 9.47], "O82": [10.96, 4.36, 7.49], "O83": [5.42, 10.47, 3.91], "O84": [8.8, 7.98, 0.19], "O85": [8.98, 8.61, 8.41], "O86": [11.08, 3.72, 3.33], "O87": [8.7, 2.96, 7.78], "O88": [1.09, 10.15, 2.43], "O89": [2.82, 9.36, 9.46], "Si90": [2.98, 1.28, 2.51], "Si91": [8.6, 2.3, 6.36], "Si92": [3.53, 7.18, 7.22], "Si93": [1.56, 8.88, 10.3], "Si94": [0.46, 10.25, 6.33], "Si95": [6.07, 2.03, 2.23], "Si96": [6.41, 0.03, 7.99], "Si97": [2.75, 6.85, 0.89], "Si98": [9.26, 7.24, 7.6], "Si99": [3.07, 1.34, 10.81], "Si100": [0.71, 7.64, 7.78], "Si101": [1.84, 4.31, 10.87], "Si102": [9.43, 6.55, 0.59], "Si103": [4.55, 4.57, 7.71], "Si104": [8.79, 6.67, 4.64], "Si105": [8.82, 10.08, 9.07], "Si106": [8.27, 9.43, 0.6], "Si107": [2.06, 10.32, 3.7], "Cr108": [8.44, 10.36, 5.98]}}, "gap_in_hse06_ev": 5.85, "gap_in_r2scan_ev": 4.68, "levels": [{"charges": "+2/+1", "above_valence_edge_in_hse06_ev": null, "below_conduction_edge_in_hse06_ev": null, "above_valence_edge_in_r2scan_ev": -0.43, "notes_on_hse06": ["Here there is no value, as our model of point charges can't reliably place the carriers of charge +2."]}, {"charges": "+1/0", "above_valence_edge_in_hse06_ev": 1.23, "below_conduction_edge_in_hse06_ev": 4.63, "above_valence_edge_in_r2scan_ev": 0.9}, {"charges": "0/−1", "above_valence_edge_in_hse06_ev": 2.56, "below_conduction_edge_in_hse06_ev": 3.29, "above_valence_edge_in_r2scan_ev": 2.09}, {"charges": "−1/−2", "above_valence_edge_in_hse06_ev": 3.8, "below_conduction_edge_in_hse06_ev": 2.06, "above_valence_edge_in_r2scan_ev": 3.33}], "vertical_levels": [{"from_charge": "+1", "to_charge": "0", "above_valence_edge_in_hse06_ev": 2.49, "below_conduction_edge_in_hse06_ev": 3.36}, {"from_charge": "0", "to_charge": "+1", "above_valence_edge_in_hse06_ev": 0.04, "below_conduction_edge_in_hse06_ev": 5.82}, {"from_charge": "0", "to_charge": "−1", "above_valence_edge_in_hse06_ev": 4.48, "below_conduction_edge_in_hse06_ev": 1.37}, {"from_charge": "−1", "to_charge": "0", "above_valence_edge_in_hse06_ev": 0.63, "below_conduction_edge_in_hse06_ev": 5.22}, {"from_charge": "−1", "to_charge": "−2", "above_valence_edge_in_hse06_ev": 5.47, "below_conduction_edge_in_hse06_ev": 0.38}, {"from_charge": "−2", "to_charge": "−1", "above_valence_edge_in_hse06_ev": 2.2, "below_conduction_edge_in_hse06_ev": 3.65}], "u_by_charge_in_hse06_ev": {"0": 1.33, "−1": 1.24}, "states_in_hse06": [{"charge": "+2", "unpaired_electrons": 2, "carriers": "some trapped elsewhere in the film", "lowest_of_the_charges_tried_at_fermi_levels": "unknown, as one charge has no reliable energy", "formation_energy_in_r2scan_ev": 4.28, "bonds_of_the_added_Cr": "O at 1.55, O at 1.72, O at 1.81, O at 1.85, O at 2.17 Å", "atoms_with_most_spin": [{"atom": "Cr108", "spin": 1.06}, {"atom": "O59", "spin": 0.69, "from_the_added_atom_angstrom": 6.9, "bonds": "Si at 1.70, Hf at 2.11 Å"}, {"atom": "O47", "spin": 0.24, "from_the_added_atom_angstrom": 5.6, "bonds": "Si at 1.61, Hf at 2.00 Å"}, {"atom": "O46", "spin": -0.17, "from_the_added_atom_angstrom": 1.5, "bonds": "Cr at 1.55, Hf at 2.42 Å"}], "other_minima": [{"uncorrected_energy_over_this_in_hse06_ev": 0.23, "unpaired_electrons": 2}, {"uncorrected_energy_over_this_in_hse06_ev": 1.01, "unpaired_electrons": 0, "carriers": "on or beside the defect"}], "unpaired_electrons_tried_in_either_method": [0, 2], "starts": {"HSE06": 4, "r²SCAN": 18}, "largest_force_ev_per_angstrom": 0.052, "relaxed_positions_of_atoms_that_moved_over_0.15_angstrom": {"Hf1": [4.39, 9.57, 5.15], "Hf3": [3.58, 10.7, 8.22], "Hf4": [6.43, 2.72, 9.04], "Hf5": [11.06, 3.98, 5.43], "Hf7": [7.35, 9.36, 3.73], "Hf8": [7.67, 3.39, 0.88], "Hf9": [5.63, 0.85, 5.55], "Hf11": [4.05, 7.26, 3.02], "Hf12": [0.26, 5.41, 2.66], "Hf13": [6.09, 4.43, 4.19], "Hf14": [1.01, 3.32, 7.91], "Hf15": [9.6, 4.16, 9.35], "Hf17": [2.71, 3.34, 4.94], "O18": [5.42, 10.75, 8.87], "O19": [6.79, 2.81, 5.52], "O20": [8.09, 9.82, 10.48], "O21": [9.82, 3.14, 11.25], "O22": [4.5, 0.99, 2.42], "O23": [4.12, 1.94, 5.08], "O24": [8.91, 10.85, 4.2], "O25": [1.3, 11.02, 4.96], "O26": [1.32, 11.05, 7.61], "O27": [5.54, 8.42, 3.79], "O28": [8.62, 6.88, 6.35], "O29": [3.92, 7.47, 1.04], "O30": [2.23, 3.11, 9.91], "O31": [10.28, 10.78, 9.29], "O32": [10.47, 11.03, 6.44], "O33": [10.86, 6.79, 7.61], "O34": [2.0, 6.43, 2.21], "O36": [4.43, 4.55, 5.41], "O37": [0.0, 1.84, 8.63], "O38": [9.41, 2.67, 5.29], "O39": [3.83, 8.88, 7.03], "O40": [4.74, 2.31, 10.01], "O41": [1.92, 6.94, 7.24], "O42": [6.68, 1.61, 0.9], "O43": [2.56, 2.76, 3.04], "O44": [0.59, 8.39, 9.02], "O46": [8.2, 9.37, 5.99], "O47": [8.69, 5.83, 8.72], "O48": [2.72, 1.71, 0.64], "O49": [6.09, 3.23, 2.6], "O50": [1.28, 4.87, 4.47], "O51": [9.69, 10.06, 1.11], "O53": [6.83, 0.93, 3.55], "O54": [7.23, 9.85, 1.86], "O55": [10.35, 6.27, 1.81], "O56": [4.11, 11.27, 6.27], "O57": [3.45, 7.5, 5.06], "O58": [7.75, 5.32, 4.53], "O59": [9.8, 5.78, 10.68], "O60": [7.64, 3.81, 10.18], "O61": [2.58, 5.54, 10.9], "O62": [4.36, 6.27, 7.33], "O63": [8.1, 0.77, 5.95], "O64": [1.44, 7.98, 0.13], "O65": [6.12, 1.07, 7.53], "O66": [0.5, 8.92, 6.36], "O67": [1.98, 0.21, 2.6], "O68": [2.71, 0.61, 9.43], "O69": [2.87, 3.96, 7.2], "O71": [0.98, 10.3, 10.78], "O72": [3.17, 9.78, 3.61], "O73": [7.27, 1.0, 9.69], "O74": [5.52, 3.99, 7.81], "O75": [7.99, 10.8, 8.02], "O76": [5.03, 5.68, 3.11], "O77": [1.02, 2.7, 5.89], "O78": [7.9, 5.29, 1.47], "O79": [8.52, 7.77, 3.87], "O80": [10.34, 5.81, 4.59], "O81": [0.37, 4.59, 9.47], "O82": [10.78, 4.11, 7.47], "O83": [6.12, 10.6, 4.92], "O84": [8.38, 7.8, 0.72], "O85": [9.1, 8.5, 8.44], "O86": [11.07, 3.54, 3.33], "O87": [8.32, 2.95, 7.82], "O88": [0.63, 9.81, 2.68], "O89": [2.99, 9.32, 9.49], "Si90": [2.97, 1.46, 2.2], "Si91": [8.14, 2.43, 6.33], "Si92": [3.36, 7.35, 6.68], "Si93": [1.6, 8.93, 10.16], "Si94": [0.54, 10.52, 6.28], "Si95": [5.98, 1.6, 2.31], "Si96": [6.69, -0.03, 8.65], "Si97": [2.47, 6.89, 0.68], "Si98": [9.28, 7.03, 7.8], "Si99": [3.26, 1.87, 10.33], "Si100": [0.58, 7.79, 7.53], "Si101": [1.48, 4.39, 10.65], "Si102": [8.99, 6.34, 0.96], "Si103": [4.33, 4.68, 7.06], "Si104": [8.84, 6.48, 4.79], "Si105": [8.93, 9.95, 9.12], "Si107": [1.78, 10.59, 3.47], "Cr108": [8.83, 10.78, 6.01]}}, {"charge": "+1", "unpaired_electrons": 1, "carriers": "on or beside the defect", "lowest_of_the_charges_tried_at_fermi_levels": "unknown, as one charge has no reliable energy", "formation_energy_in_r2scan_ev": 3.85, "correction_included_in_hse06_ev": -0.05, "bonds_of_the_added_Cr": "O at 1.55, O at 1.72, O at 1.81, O at 1.84, O at 2.17 Å", "atoms_with_most_spin": [{"atom": "Cr108", "spin": 1.05}, {"atom": "O46", "spin": -0.16, "from_the_added_atom_angstrom": 1.5, "bonds": "Cr at 1.55, Hf at 2.39 Å"}], "other_minima": [{"uncorrected_energy_over_this_in_hse06_ev": 0.26, "unpaired_electrons": 1, "carriers": "some trapped elsewhere in the film"}], "unpaired_electrons_tried_in_either_method": [1], "starts": {"HSE06": 2, "r²SCAN": 12}, "largest_force_ev_per_angstrom": 0.011, "relaxed_positions_of_atoms_that_moved_over_0.15_angstrom": {"Hf1": [4.38, 9.56, 5.16], "Hf3": [3.59, 10.68, 8.23], "Hf4": [6.47, 2.74, 9.07], "Hf5": [11.05, 3.99, 5.43], "Hf6": [0.43, 0.11, 9.47], "Hf7": [7.34, 9.38, 3.71], "Hf8": [7.72, 3.46, 0.89], "Hf9": [5.62, 0.86, 5.55], "Hf11": [4.06, 7.25, 3.03], "Hf12": [0.29, 5.41, 2.65], "Hf13": [6.13, 4.46, 4.22], "Hf14": [1.0, 3.31, 7.9], "Hf15": [9.58, 4.42, 9.41], "Hf16": [8.9, 1.2, 3.83], "Hf17": [2.7, 3.35, 4.94], "O18": [5.44, 10.73, 8.86], "O19": [6.77, 2.81, 5.51], "O20": [8.1, 9.8, 10.48], "O21": [9.82, 3.12, 11.26], "O22": [4.54, 1.02, 2.43], "O23": [4.09, 1.91, 5.09], "O24": [8.92, 10.85, 4.2], "O25": [1.31, 10.96, 4.99], "O26": [1.34, 10.97, 7.62], "O27": [5.55, 8.41, 3.82], "O28": [8.78, 7.11, 6.23], "O29": [3.96, 7.46, 1.04], "O30": [2.24, 3.08, 9.92], "O31": [10.3, 10.75, 9.31], "O32": [10.47, 10.99, 6.45], "O33": [10.84, 6.75, 7.74], "O34": [2.05, 6.42, 2.22], "O36": [4.45, 4.53, 5.42], "O37": [0.08, 1.77, 8.57], "O38": [9.39, 2.68, 5.29], "O39": [3.82, 8.86, 7.04], "O40": [4.76, 2.29, 10.0], "O41": [1.91, 6.92, 7.25], "O42": [6.7, 1.68, 0.89], "O43": [2.59, 2.79, 3.02], "O44": [0.62, 8.38, 9.05], "O46": [8.08, 9.43, 5.98], "O47": [8.55, 5.78, 8.42], "O48": [2.74, 1.68, 0.64], "O49": [6.12, 3.27, 2.64], "O50": [1.29, 4.88, 4.49], "O51": [9.67, 10.11, 1.12], "O53": [6.86, 0.95, 3.54], "O54": [7.22, 9.88, 1.85], "O55": [10.45, 6.38, 1.88], "O56": [4.11, 11.25, 6.29], "O57": [3.44, 7.48, 5.06], "O58": [7.76, 5.38, 4.62], "O59": [9.8, 5.8, 10.73], "O61": [2.62, 5.52, 10.91], "O62": [4.35, 6.25, 7.33], "O63": [8.1, 0.77, 5.94], "O64": [1.48, 7.96, 0.15], "O65": [6.12, 1.05, 7.52], "O66": [0.45, 8.86, 6.39], "O67": [2.02, 0.23, 2.66], "O68": [2.74, 0.58, 9.44], "O69": [2.86, 3.95, 7.18], "O70": [11.42, 0.98, 0.38], "O71": [1.01, 10.28, 10.81], "O72": [3.17, 9.76, 3.6], "O73": [7.26, 0.99, 9.7], "O74": [5.5, 3.96, 7.83], "O75": [8.02, 10.82, 8.03], "O76": [5.05, 5.68, 3.13], "O77": [1.01, 2.69, 5.86], "O78": [8.03, 5.31, 1.57], "O79": [8.52, 7.79, 3.78], "O80": [10.36, 5.82, 4.57], "O81": [0.42, 4.6, 9.45], "O82": [10.79, 4.11, 7.45], "O83": [6.07, 10.63, 4.86], "O84": [8.42, 7.82, 0.79], "O85": [9.08, 8.49, 8.44], "O86": [11.08, 3.55, 3.32], "O87": [8.28, 2.91, 7.82], "O88": [0.65, 9.82, 2.67], "O89": [3.03, 9.3, 9.52], "Si90": [3.0, 1.47, 2.22], "Si91": [8.13, 2.43, 6.33], "Si92": [3.35, 7.33, 6.68], "Si94": [0.54, 10.46, 6.31], "Si95": [6.02, 1.65, 2.31], "Si96": [6.69, -0.03, 8.65], "Si97": [2.51, 6.86, 0.69], "Si98": [9.24, 7.03, 7.75], "Si99": [3.28, 1.85, 10.33], "Si100": [0.57, 7.75, 7.57], "Si101": [1.5, 4.38, 10.64], "Si102": [9.1, 6.36, 0.96], "Si103": [4.33, 4.66, 7.07], "Si104": [8.88, 6.54, 4.73], "Si105": [8.94, 9.93, 9.12], "Si107": [1.79, 10.59, 3.48], "Cr108": [8.82, 10.79, 6.01]}}, {"charge": "0", "unpaired_electrons": 2, "carriers": "on or beside the defect", "lowest_of_the_charges_tried_at_fermi_levels": "unknown, as one charge has no reliable energy", "formation_energy_in_r2scan_ev": 4.75, "bonds_of_the_added_Cr": "O at 1.65, O at 1.79, O at 1.86, O at 1.91, O at 2.13 Å", "atoms_with_most_spin": [{"atom": "Cr108", "spin": 1.94}], "unpaired_electrons_tried_in_either_method": [0, 2], "starts": {"HSE06": 1, "r²SCAN": 15}, "largest_force_ev_per_angstrom": 0.029, "relaxed_positions_of_atoms_that_moved_over_0.15_angstrom": {"Hf1": [4.34, 9.59, 5.15], "Hf3": [3.58, 10.66, 8.25], "Hf4": [6.46, 2.72, 9.07], "Hf5": [11.02, 3.97, 5.41], "Hf6": [0.42, 0.08, 9.45], "Hf7": [7.35, 9.37, 3.78], "Hf8": [7.74, 3.47, 0.89], "Hf9": [5.59, 0.87, 5.55], "Hf10": [10.71, 2.52, 1.52], "Hf11": [4.04, 7.28, 3.07], "Hf12": [0.27, 5.4, 2.65], "Hf13": [6.12, 4.48, 4.23], "Hf14": [0.98, 3.31, 7.89], "Hf15": [9.54, 4.43, 9.38], "Hf17": [2.68, 3.35, 4.93], "O18": [5.42, 10.72, 8.9], "O19": [6.72, 2.85, 5.52], "O20": [8.07, 9.79, 10.49], "O21": [9.82, 3.13, 11.24], "O22": [4.53, 1.07, 2.42], "O23": [4.03, 1.89, 5.09], "O24": [8.86, 10.86, 4.15], "O25": [1.38, 10.88, 5.0], "O26": [1.35, 10.94, 7.63], "O27": [5.53, 8.38, 3.92], "O28": [8.86, 7.18, 6.19], "O29": [3.94, 7.46, 1.06], "O30": [2.24, 3.08, 9.92], "O31": [10.27, 10.76, 9.35], "O32": [10.5, 10.89, 6.46], "O33": [10.86, 6.73, 7.76], "O34": [2.04, 6.41, 2.23], "O35": [0.58, 4.12, 0.84], "O36": [4.43, 4.51, 5.42], "O37": [0.09, 1.76, 8.56], "O38": [9.36, 2.69, 5.27], "O39": [3.83, 8.85, 7.04], "O40": [4.74, 2.28, 10.02], "O41": [1.94, 6.88, 7.34], "O42": [6.66, 1.73, 0.87], "O43": [2.54, 2.78, 3.02], "O44": [0.61, 8.37, 9.07], "O45": [8.83, 2.48, 2.33], "O46": [7.8, 9.47, 5.9], "O47": [8.54, 5.79, 8.37], "O48": [2.71, 1.66, 0.65], "O49": [6.13, 3.32, 2.63], "O50": [1.26, 4.87, 4.48], "O51": [9.65, 10.12, 1.11], "O53": [6.85, 1.02, 3.53], "O54": [7.19, 9.85, 1.87], "O55": [10.46, 6.38, 1.85], "O56": [4.11, 11.25, 6.33], "O57": [3.37, 7.46, 5.08], "O58": [7.75, 5.4, 4.67], "O59": [9.77, 5.8, 10.71], "O61": [2.62, 5.51, 10.91], "O62": [4.38, 6.24, 7.31], "O63": [8.04, 0.79, 5.93], "O64": [1.46, 7.95, 0.17], "O65": [6.1, 1.04, 7.53], "O66": [0.53, 8.81, 6.4], "O67": [2.05, 0.2, 2.68], "O68": [2.73, 0.56, 9.45], "O69": [2.84, 3.95, 7.18], "O71": [1.01, 10.28, 10.81], "O72": [3.15, 9.67, 3.55], "O73": [7.26, 0.98, 9.7], "O74": [5.46, 3.94, 7.86], "O75": [8.0, 10.8, 8.04], "O76": [5.01, 5.7, 3.16], "O77": [0.99, 2.69, 5.85], "O78": [8.04, 5.31, 1.57], "O79": [8.51, 7.76, 3.72], "O80": [10.34, 5.8, 4.54], "O81": [0.42, 4.61, 9.44], "O82": [10.77, 4.1, 7.45], "O83": [5.91, 10.73, 4.67], "O84": [8.43, 7.82, 0.77], "O85": [9.1, 8.49, 8.46], "O86": [11.07, 3.54, 3.31], "O87": [8.25, 2.92, 7.8], "O88": [0.62, 9.82, 2.66], "O89": [3.03, 9.27, 9.54], "Si90": [2.98, 1.46, 2.22], "Si91": [8.09, 2.44, 6.31], "Si92": [3.35, 7.32, 6.7], "Si94": [0.53, 10.42, 6.31], "Si95": [6.01, 1.7, 2.31], "Si96": [6.68, -0.04, 8.66], "Si97": [2.51, 6.86, 0.71], "Si98": [9.26, 7.05, 7.73], "Si99": [3.27, 1.83, 10.34], "Si100": [0.59, 7.72, 7.6], "Si101": [1.5, 4.38, 10.64], "Si102": [9.1, 6.37, 0.94], "Si103": [4.31, 4.64, 7.06], "Si104": [8.88, 6.56, 4.72], "Si105": [8.92, 9.93, 9.13], "Si106": [8.24, 9.41, 0.74], "Si107": [1.79, 10.54, 3.47], "Cr108": [8.75, 10.8, 6.05]}}, {"charge": "−1", "unpaired_electrons": 3, "carriers": "on or beside the defect", "lowest_of_the_charges_tried_at_fermi_levels": "unknown, as one charge has no reliable energy", "formation_energy_in_r2scan_ev": 6.85, "correction_included_in_hse06_ev": 0.39, "bonds_of_the_added_Cr": "O at 1.94, O at 1.94, O at 1.94, O at 1.95, O at 2.02 Å", "atoms_with_most_spin": [{"atom": "Cr108", "spin": 2.79}], "other_minima": [{"uncorrected_energy_over_this_in_hse06_ev": 0.15, "unpaired_electrons": 3}], "unpaired_electrons_tried_in_either_method": [1, 3], "starts": {"HSE06": 2, "r²SCAN": 22}, "largest_force_ev_per_angstrom": 0.036, "relaxed_positions_of_atoms_that_moved_over_0.15_angstrom": {"Hf1": [4.71, 9.49, 5.27], "Hf3": [3.53, 10.63, 8.24], "Hf4": [6.46, 2.63, 9.13], "Hf5": [10.95, 3.99, 5.43], "Hf6": [0.4, 0.08, 9.45], "Hf7": [7.25, 9.43, 3.61], "Hf8": [7.83, 3.51, 0.9], "Hf9": [5.51, 0.83, 5.48], "Hf11": [3.95, 7.31, 3.12], "Hf12": [0.21, 5.42, 2.66], "Hf13": [6.07, 4.54, 4.27], "Hf14": [0.94, 3.32, 7.93], "Hf15": [9.5, 4.44, 9.33], "Hf16": [8.92, 1.06, 3.87], "Hf17": [2.64, 3.39, 4.97], "O18": [5.35, 10.72, 8.96], "O19": [6.67, 2.85, 5.51], "O20": [8.06, 9.79, 10.43], "O22": [4.59, 1.3, 2.45], "O23": [3.95, 1.91, 5.17], "O24": [8.76, 10.76, 4.15], "O25": [1.26, 10.97, 4.99], "O26": [1.28, 10.98, 7.62], "O27": [5.54, 8.34, 3.69], "O29": [3.87, 7.49, 1.1], "O30": [2.23, 3.05, 9.99], "O31": [10.22, 10.82, 9.32], "O32": [10.37, 10.97, 6.44], "O33": [10.87, 6.74, 7.63], "O36": [4.41, 4.51, 5.52], "O37": [0.06, 1.79, 8.63], "O38": [9.31, 2.67, 5.28], "O39": [3.9, 8.82, 7.15], "O40": [4.73, 2.18, 10.06], "O41": [1.94, 6.94, 7.28], "O42": [6.64, 1.87, 0.8], "O43": [2.46, 2.76, 3.07], "O44": [0.55, 8.35, 9.02], "O45": [8.89, 2.4, 2.3], "O46": [6.88, 9.58, 5.72], "O47": [8.55, 5.81, 8.24], "O48": [2.69, 1.61, 0.71], "O49": [6.29, 3.42, 2.65], "O50": [1.19, 4.91, 4.51], "O51": [9.62, 10.15, 1.13], "O53": [6.95, 1.08, 3.44], "O54": [7.1, 9.93, 1.71], "O55": [10.47, 6.43, 1.8], "O56": [4.22, 11.18, 6.36], "O57": [3.64, 7.35, 5.21], "O59": [9.73, 5.84, 10.64], "O61": [2.64, 5.49, 10.96], "O62": [4.33, 6.17, 7.53], "O63": [7.98, 0.75, 5.89], "O64": [1.39, 7.89, 0.12], "O65": [6.07, 1.01, 7.52], "O66": [0.47, 8.88, 6.37], "O67": [2.27, 0.11, 2.79], "O68": [2.68, 0.53, 9.49], "O69": [2.8, 3.92, 7.25], "O70": [11.42, 0.93, 0.4], "O71": [0.93, 10.23, 10.8], "O72": [3.12, 9.48, 3.83], "O73": [7.27, 0.87, 9.68], "O74": [5.43, 3.86, 7.95], "O75": [7.88, 10.67, 7.99], "O76": [4.83, 5.62, 3.21], "O77": [0.94, 2.73, 5.87], "O78": [8.07, 5.37, 1.56], "O80": [10.23, 5.82, 4.53], "O81": [0.46, 4.63, 9.46], "O82": [10.72, 4.1, 7.48], "O83": [5.53, 10.95, 4.18], "O84": [8.43, 7.86, 0.73], "O85": [9.16, 8.5, 8.44], "O86": [11.03, 3.55, 3.34], "O87": [8.2, 2.88, 7.79], "O88": [0.75, 9.81, 2.65], "O89": [2.96, 9.25, 9.54], "Si90": [3.01, 1.47, 2.29], "Si91": [8.02, 2.38, 6.3], "Si92": [3.43, 7.3, 6.81], "Si94": [0.39, 10.51, 6.28], "Si95": [6.09, 1.81, 2.28], "Si96": [6.61, -0.1, 8.63], "Si97": [2.46, 6.86, 0.73], "Si98": [9.28, 7.1, 7.65], "Si99": [3.24, 1.78, 10.39], "Si100": [0.58, 7.77, 7.52], "Si101": [1.51, 4.37, 10.67], "Si102": [9.12, 6.42, 0.89], "Si103": [4.29, 4.6, 7.17], "Si105": [8.91, 9.94, 9.09], "Si107": [1.88, 10.48, 3.58], "Cr108": [8.49, 10.61, 6.06]}}, {"charge": "−2", "unpaired_electrons": 4, "carriers": "on or beside the defect", "lowest_of_the_charges_tried_at_fermi_levels": "unknown, as one charge has no reliable energy", "formation_energy_in_r2scan_ev": 10.17, "correction_included_in_hse06_ev": 1.08, "bonds_of_the_added_Cr": "O at 2.02, O at 2.05, O at 2.08, O at 2.10, O at 2.35 Å", "atoms_with_most_spin": [{"atom": "Cr108", "spin": 3.71}], "other_minima": [{"uncorrected_energy_over_this_in_hse06_ev": 0.16, "unpaired_electrons": 4}], "unpaired_electrons_tried_in_either_method": [0, 2, 4], "starts": {"HSE06": 2, "r²SCAN": 22}, "largest_force_ev_per_angstrom": 0.036, "relaxed_positions_of_atoms_that_moved_over_0.15_angstrom": {"Hf1": [4.78, 9.44, 5.3], "Hf3": [3.55, 10.64, 8.23], "Hf4": [6.45, 2.62, 9.12], "Hf5": [10.97, 3.98, 5.43], "Hf6": [0.39, 0.05, 9.45], "Hf7": [7.25, 9.42, 3.62], "Hf8": [7.82, 3.49, 0.9], "Hf9": [5.58, 0.83, 5.48], "Hf11": [3.92, 7.35, 3.1], "Hf12": [0.21, 5.39, 2.65], "Hf13": [6.03, 4.58, 4.24], "Hf14": [0.94, 3.3, 7.93], "Hf15": [9.48, 4.4, 9.32], "Hf17": [2.66, 3.37, 4.97], "O18": [5.35, 10.74, 8.98], "O19": [6.64, 3.0, 5.52], "O20": [8.06, 9.77, 10.44], "O21": [9.88, 3.13, 11.26], "O22": [4.56, 1.28, 2.41], "O23": [4.01, 1.93, 5.15], "O24": [8.72, 10.77, 4.08], "O25": [1.36, 10.96, 4.99], "O26": [1.32, 10.97, 7.62], "O27": [5.52, 8.33, 3.59], "O28": [8.87, 7.38, 6.14], "O29": [3.84, 7.49, 1.06], "O30": [2.23, 3.05, 9.97], "O31": [10.21, 10.79, 9.31], "O32": [10.45, 11.03, 6.41], "O33": [10.89, 6.74, 7.62], "O34": [1.92, 6.43, 2.22], "O35": [0.58, 4.1, 0.87], "O36": [4.39, 4.54, 5.52], "O37": [0.05, 1.77, 8.64], "O38": [9.31, 2.74, 5.27], "O39": [3.9, 8.82, 7.18], "O40": [4.73, 2.18, 10.09], "O41": [1.94, 6.93, 7.26], "O42": [6.64, 1.85, 0.82], "O43": [2.44, 2.72, 3.08], "O44": [0.58, 8.37, 9.0], "O45": [8.86, 2.4, 2.32], "O47": [8.57, 5.8, 8.24], "O48": [2.65, 1.63, 0.7], "O49": [6.23, 3.45, 2.62], "O50": [1.2, 4.9, 4.5], "O51": [9.62, 10.12, 1.13], "O53": [6.89, 1.14, 3.48], "O54": [7.09, 9.88, 1.71], "O55": [10.46, 6.39, 1.79], "O56": [4.27, 11.16, 6.36], "O57": [3.7, 7.37, 5.23], "O59": [9.71, 5.8, 10.64], "O61": [2.63, 5.47, 10.95], "O62": [4.33, 6.17, 7.55], "O63": [7.87, 0.88, 5.84], "O64": [1.37, 7.88, 0.1], "O65": [6.05, 1.02, 7.56], "O66": [0.5, 8.89, 6.35], "O67": [2.26, 0.07, 2.74], "O68": [2.68, 0.53, 9.49], "O69": [2.8, 3.91, 7.25], "O71": [0.92, 10.22, 10.81], "O72": [3.13, 9.43, 3.76], "O73": [7.3, 0.88, 9.68], "O74": [5.4, 3.86, 7.97], "O75": [7.86, 10.62, 8.01], "O76": [4.73, 5.62, 3.2], "O77": [0.95, 2.72, 5.88], "O78": [8.05, 5.35, 1.56], "O80": [10.23, 5.8, 4.52], "O81": [0.44, 4.62, 9.46], "O82": [10.72, 4.09, 7.48], "O83": [5.58, 10.93, 4.19], "O84": [8.44, 7.84, 0.72], "O85": [9.17, 8.47, 8.45], "O86": [11.04, 3.53, 3.34], "O87": [8.18, 2.93, 7.78], "O88": [0.72, 9.79, 2.67], "O89": [2.97, 9.27, 9.56], "Si90": [2.98, 1.45, 2.28], "Si91": [7.99, 2.47, 6.27], "Si92": [3.44, 7.3, 6.81], "Si94": [0.44, 10.52, 6.27], "Si95": [6.05, 1.83, 2.28], "Si96": [6.62, -0.11, 8.63], "Si97": [2.44, 6.85, 0.71], "Si98": [9.3, 7.08, 7.65], "Si99": [3.23, 1.78, 10.39], "Si100": [0.6, 7.77, 7.5], "Si101": [1.49, 4.35, 10.67], "Si102": [9.11, 6.39, 0.89], "Si103": [4.28, 4.6, 7.17], "Si105": [8.9, 9.92, 9.09], "Si107": [1.9, 10.44, 3.56], "Cr108": [8.58, 10.37, 6.08]}}]}